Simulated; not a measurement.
{"formula": "Ba2Zn2Si3", "space_group": "Cmcm", "property": "Bader charges", "method": {"name": "r²SCAN, with Bader's analysis of the density", "program": "our DFT code", "known_error": "In our tests on over 100 crystals, our DFT code's and VASP's mean charges of an element differed by 0.01 e in the median, and by about 0.3 e at most, in perchlorates, where our DFT code's match a calculation with all the electrons."}, "notes": ["Sites are numbered by element in the order of the structure's list, and are given only where an element's atoms differ by 0.05 e or more.", "A Bader charge is not an oxidation state: in a salt it's usually smaller, and in an alloy it also counts how the atoms share the space.", "Our own script averages the atoms' charges, and gives any maximum of the density on a bond between two like atoms of a non-metal or metalloid to those atoms.", "Electrons between the atoms, as in an electride, count as an atom's unless the density has a maximum there."], "values": {"mean_charges_e": {"Ba": 1.15, "Zn": 0.03, "Si": -0.79}, "charges_of_unlike_sites_e": {"Si1": -0.89, "Si2": -0.74}, "mean_basin_volumes_Å3": {"Ba": 26.0, "Zn": 18.2, "Si": 25.5}}, "structure": {"cell": {"a": 5.099, "b": 18.866, "c": 6.857}, "sites": [["Ba", "4c", 0, 0.0517, 0.25], ["Ba", "4c", 0, 0.8395, 0.25], ["Zn", "8f", 0, 0.3192, 0.5592], ["Si", "4c", 0, 0.2262, 0.25], ["Si", "8f", 0, 0.4439, 0.078]], "relaxed_in": "r²SCAN", "starting_structure": "a calculated one from the Alexandria database"}, "ground_state": {"method": "r²SCAN", "program": "our DFT code", "energy_above_hull_meV_per_atom": 129, "magnetic_order": "none"}, "run_times": {"this_property": ["Our DFT code, r²SCAN single point with Bader charges (14 atoms, 288 k-points): 18 s on 16 vCPUs (Intel Xeon)."]}}